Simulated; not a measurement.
{"formula": "BaMnO3", "space_group": "P6_3cm", "property": "magnetocrystalline anisotropy and orbital moments", "method": {"name": "r²SCAN with spin–orbit coupling, in the projected form, by second variation, without the spins' canting", "program": "dft", "known_error": "On insulators with first-row d³ or high-spin d⁵ ions in our tests, it missed the measured anisotropy by up to 0.35 meV per magnetic atom. On eight of those in the DFT code, second variation missed by up to 0.13 meV, which was half of that crystal's measured value, and gave the wrong sign for one with a tiny anisotropy. r²SCAN has no unique form for spins that can tilt. On 60 random magnets with small cells, in the DFT code but with older PAW data and coarser k-meshes, the spin–orbit part in its multicollinear form, which we trust less, differed from the projected form's by a median of 21%, and had the other sign for 6."}, "notes": ["These values belong to the calculated collinear order, which may well not be the real one, and another order would have others.", "The anisotropy is for 0 K, and includes the dipolar energy. We haven't tested the orbital moments against measurements.", "The remaining notes are on the crystal's structure and ground state.", "In our tests on oxides, the gap in r²SCAN with a U missed measured ones by 0.5 eV on average, and was about as often too wide as too narrow.", "r²SCAN+U can choose the wrong magnetic order, or give one to a crystal that really has none."], "caution": "Some of these results are doubtful; see the notes after them.", "values": {"anisotropy_constant_MJ_per_m3": -0.31, "anisotropy_energy_meV_per_magnetic_atom": -0.13, "easy_plane_at_right_angles_to": "c", "direction_is_clear_of_the_known_error": false, "orbital_moments_μB": {"spins along c": {"Mn1": -0.01, "Mn2": -0.01}, "spins along a": {"Mn1": -0.011, "Mn2": -0.011}}}, "structure": {"cell": {"a": 9.906, "c": 4.868}, "sites": [["Ba", "6c", 0.3338, 0, 0], ["Mn", "2a", 0, 0, 0.1899], ["Mn", "4b", "1/3", "2/3", 0.2934], ["O", "6c", 0.1477, 0, 0.4378], ["O", "12d", 0.1856, 0.5188, 0.545]], "relaxed_in": "r²SCAN+U (U = 1.7 eV on Mn)", "starting_structure": "a calculated one from the Alexandria database"}, "measured": ["The measured direction of the moments is in the basal plane, at 1.7 K, by neutron diffraction, on a powder (Cussen and Battle, Chemistry of Materials, 2000).", "A measured direction is that of the real order, which may not be the calculated one, and can change with temperature."], "ground_state": {"method": "r²SCAN+U", "program": "dft", "energy_above_hull_meV_per_atom": 0, "magnetic_order": "antiferromagnetic"}, "notes_on_the_results": {"notes": ["In the calculated order, spins are opposed in all of the Mn1–Mn1 pairs at 2.43 Å and in all of the Mn2–Mn2 pairs at 2.43 Å. An element's sites are numbered as they come in the structure. The real crystal's pattern can be another.", "Spin–orbit coupling is added to the collinear state by second variation. In r²SCAN the spin moments within atomic spheres are Mn1 ±2.41, Mn2 ±2.41 μB. This calculation leaves out the U, so its moments and gap differ from the ground state's. Without spin–orbit coupling, and on a rough k-mesh, the gap is about 2.9 eV.", "The spins come out lying in the plane at right angles to c. Along c they cost 0.134 meV per magnetic atom more, so K = −0.312 MJ/m³. In our tests on insulators semilocal functionals have missed by as much as this K, so which direction is easiest is in some doubt.", "In meV per magnetic atom, the energy along a less that along c is made of −0.066 from spin–orbit coupling in second variation and −0.068 from the dipolar fields between the atoms (without a sample's shape). Half the change in each element's spin–orbit energy is Ba +0.004, Mn −0.071, O +0.001. That splits what two elements cause together equally between them, and would add up to the first part if second order were exact.", "Orbital moments are means over a site's atoms, projected on orthogonalised (Löwdin) atomic orbitals, in second variation, and positive where parallel to the atom's spin.", "The dipolar part is summed over the spin density of the run without spin–orbit coupling. It leaves out each atom's field on itself, taking an atom to be all the points that lie nearest to it. With touching spheres as the atoms, it would be −0.075 meV per magnetic atom, in place of −0.068.", "In its projected form, r²SCAN sees the spin density only along the direction that is being tested, so a tilt of the spins away from that direction has no exchange field. Symmetry lets the spins cant when they lie along some of these directions. The projected form leaves out the energy of that canting, which can exceed the whole anisotropy, and reverse its sign. Second variation in the multicollinear form, which includes canting but can also give an ion a false anisotropy, above all one of spin ½, would make the whole energy along a less that along c −0.139 meV per magnetic atom, in place of −0.134.", "The finest k-mesh has 360 points, with a smearing of 0.05 eV. The directions are compared by their free energies at that smearing. The PAW data and the cutoff, of 594 eV, are the defaults of the DFT code."]}, "run_times": {"this_property": ["r²SCAN single point (30 atoms, 45 k-points, spin-polarised): 65 s on 8 vCPUs (Intel Xeon).", "NumPy and SciPy, dipolar sum over the spin density: 36 s on 8 vCPUs (Intel Xeon).", "r²SCAN single point with force-theorem magnetic anisotropy, continued from the converged state, 2 runs (30 atoms, 45 k-points, 360-point k-mesh for the non-self-consistent bands, spin-polarised): 11 to 13 min each on 8 vCPUs (Intel Xeon).", "Together these used 3.4 vCPU-hours."]}}